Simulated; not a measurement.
{"formula": "GaSb", "space_group": "P6_3mc", "property": "point defect", "of": {"defect": "Mg on Ga's site"}, "method": {"name": "HSE06 supercell at one k-point, with the atoms held where r²SCAN+rVV10 left them after a search in PBEsol, and corrected for its size", "program": "VASP 6.6.1, with our DFT code for the band gap and the permittivities, and pydefect 0.10.1 for the correction"}, "notes": ["Only the nearest neighbours are listed, so longer bonds may be left out.", "A shallow level's depth isn't the hybrid's own, since the model takes its mass and permittivity from the study in r²SCAN.", "The remaining notes are on the crystal's structure and ground state.", "The ground state's two gaps alone don't show whether spin–orbit coupling has inverted the bands.", "With spin–orbit coupling a gap in r²SCAN+rVV10 is usually too narrow, unless the bands are inverted, so it needn't be nearer the real one than the gap without."], "caution": "Some of these results are doubtful; see the notes after them.", "structure": {"cell": {"a": 4.301, "c": 7.094}, "sites": [["Ga", "2b", "1/3", "2/3", 0], ["Sb", "2b", "1/3", "2/3", 0.3737]], "relaxed_in": "r²SCAN+rVV10", "starting_structure": "a calculated one from the Materials Project"}, "values": {"host_band_gap_eV": 0.74, "stable_charges": [0, -1], "transition_levels": [{"charges": "0/-1", "above_valence_band_eV": 0.02, "below_conduction_band_eV": 0.72, "kind": "shallow acceptor"}]}, "ground_state": {"method": "r²SCAN+rVV10", "program": "our DFT code", "energy_above_hull_meV_per_atom": 12, "magnetic_order": "none"}, "notes_on_the_results": {"notes": ["Charges from +1 to −1 were calculated, in a supercell of 48 atoms whose images lie 11.2 Å apart. There, at one mean-value k-point, away from Γ, VASP relaxed eight defect structures with PBEsol, and then, with r²SCAN+rVV10, the best at each charge that the defect held. A relaxation stops, often at its first step in the second functional, once it is predicted to gain under 4 meV more in the first or 8 meV in the second, and that gain is counted. One that runs out of steps may have up to 50 meV left. The size correction (after Kumagai and Oba) uses a static permittivity of 14.8 to 15.3 by axis. Across a direct gap of only 0.45 eV that permittivity may be too large, and so the correction too small.", "VASP then ran HSE06 on two of the defect's structures and on the perfect cell, with the atoms held. Those are the states that were stable in r²SCAN or might become so, and the hybrid hasn't tested any other charge. The valence-band top is the perfect cell's highest level, moved by r²SCAN's step from its k-point to the true top, and the gap of 0.7 eV is HSE06's by our DFT code. These values leave out spin–orbit coupling, which narrows the ground state's gap by 0.23 eV.", "As the Fermi level rises through the gap, the defect's charge goes from 0 to −1. (0/−1) is shallow: no deeper state of its hole was found, and a hydrogen-like model with a calculated band mass of 0.36 free-electron masses binds it by roughly 0.022 eV. No positive state was found to be stable in the gap.", "Counting from the valence-band top, the study from r²SCAN+rVV10's energies, in the same gap, has (0/−1) shallow, about 0.022 eV from the valence-band top by a hydrogen-like model.", "At a charge of −1, it has 4 Sb at 2.73 Å, where Ga had 4 Sb at 2.64 Å.", "In HSE06 some of the charge is in a band at a charge of 0, so that state is left out.", "These further numbers aren't settled. A state at a charge of 0 isn't counted, since some of the charge is in a band. If it is counted, then by HSE06's own states, at 0 and −1, (0/−1) lies 0.13 eV inside the valence band. The energy of so spread a hole depends on the cell. At its one k-point, the perfect crystal's highest filled level lies 0.42 eV below the valence-band top, and the hole gains up to 0.10 eV by exchange with itself.", "The remaining notes are on the crystal's structure and ground state.", "The crystal lies 12 meV per atom above another structure of this formula, one from the Materials Project in space group F-43m.", "In r²SCAN+rVV10, a gap as narrow as this crystal's is often half the real one, or less."], "on_the_method": {"known_error": "Only two deep acceptors' levels were checked, which were 0.06 and 0.13 eV deeper than measured."}}, "run_times": {"this_property": ["Our DFT code, r²SCAN single point, 2 runs (4 atoms): 6 s (108 k-points) and 9 s (486 k-points) on 4 vCPUs.", "Our DFT code, r²SCAN single point with band energies, 2 runs (4 atoms, 245 k-points): 7 s (bands at 15 k-points) and 12 s (bands at 112 k-points) on 4 vCPUs (Intel Xeon).", "Our DFT code, HSE06 single point with band energies (4 atoms, 196 k-points, bands at 2 k-points): 27 s on 16 vCPUs (AMD EPYC).", "Our DFT code, r²SCAN single point with band energies (4 atoms, 196 k-points, bands at 4 k-points): 6 s on 4 vCPUs (AMD EPYC).", "Our DFT code, r²SCAN DFPT Γ-point phonons, permittivity and Born charges with their ground state (4 atoms, 486 k-points, 1,568-point k-mesh for the density and further k-points of its own for the field's response): 68 s on 16 vCPUs (AMD EPYC).", "pydefect, finite-size charge corrections, 8 runs: 2 s each on 4 vCPUs, summing to 16 s.", "Its runs, timed or not, include those on the perfect crystal, and the semilocal search for the defect's structures."]}}